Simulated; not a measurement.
{"formula": "BaInN", "space_group": "C2/m", "property": "Bader charges", "method": {"name": "r²SCAN+rVV10, with Bader's analysis of the density", "program": "our DFT code", "known_error": "In our tests on over 100 crystals, our DFT code's and VASP's mean charges of an element differed by 0.01 e in the median, and by about 0.3 e at most, in perchlorates, where our DFT code's match a calculation with all the electrons."}, "notes": ["A Bader charge is not an oxidation state: in a salt it's usually smaller, and in an alloy it also counts how the atoms share the space.", "Our own script averages the atoms' charges, and gives any maximum of the density on a bond between two like atoms of a non-metal or metalloid to those atoms.", "Electrons between the atoms, as in an electride, count as an atom's unless the density has a maximum there."], "caution": "The crystal's structure or ground state is in some doubt; see the notes after the results.", "values": {"mean_charges_e": {"Ba": 1.29, "In": -0.59, "N": -0.7}, "mean_basin_volumes_Å3": {"Ba": 28.9, "In": 34.3, "N": 16.4}}, "structure": {"cell": {"a": 8.348, "b": 4.661, "c": 8.528, "beta": 106.39}, "sites": [["Ba", "4i", 0.0906, 0, 0.3167], ["In", "4i", 0.3316, 0, 0.9843], ["N", "4i", 0.4243, 0, 0.4694]], "relaxed_in": "r²SCAN+rVV10", "starting_structure": "a calculated one from the Alexandria database"}, "ground_state": {"method": "r²SCAN+rVV10", "program": "our DFT code", "energy_above_hull_meV_per_atom": 82, "magnetic_order": "antiferromagnetic"}, "notes_on_the_results": {"notes": ["The remaining notes are on the crystal's structure and ground state.", "Only some starts reach its moments, and DFT often gives such a metal moments that the real one lacks, so this one's may not be real."]}, "run_times": {"this_property": ["Our DFT code, r²SCAN+rVV10 single point with Bader charges (12 atoms, 288 k-points, spin-polarised): 49 s on 16 vCPUs (AMD EPYC)."]}}